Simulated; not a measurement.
{"formula": "Nb2Ni2Ir", "space_group": "P4/mbm", "property": "electric field gradients and quadrupole couplings", "method": {"name": "r²SCAN", "program": "our DFT code", "known_error": "These runs use's own PAW data, which differ from the ground state's."}, "notes": ["The gradients are for atoms at rest. Vzz is the tensor's principal value of largest size. A coupling is the size of eQVzz/h, for the isotope's tabulated quadrupole moment Q (Stone, IAEA, INDC(NDS)-0833, 2021).", "Spin–orbit coupling is left out, which can move the gradients at and beside Ir. In our tests it moved some heavy elements' by next to nothing, and Bi's in Bi₂Se₃ by over half."], "caution": "Some of these results are doubtful; see the notes after them.", "structure": {"cell": {"a": 6.699, "c": 3.134}, "sites": [["Nb", "4g", 0.1772, 0.6772, 0], ["Ni", "4h", 0.3753, 0.8753, 0.5], ["Ir", "2b", 0, 0, 0.5]], "relaxed_in": "r²SCAN", "starting_structure": "a calculated one from the Alexandria database"}, "values": {"sites": {"Nb": {"Vzz_1e21_V_per_m2": 1.69, "asymmetry": 0.96, "isotope": "93Nb", "quadrupole_coupling_size_MHz": 13.1, "highest_NQR_line_MHz": 2.01}, "Ni": {"Vzz_1e21_V_per_m2": 6.79, "asymmetry": 0.39, "isotope": "61Ni", "quadrupole_coupling_size_MHz": 26.6, "highest_NQR_line_MHz": 13.6}, "Ir": {"Vzz_1e21_V_per_m2": 22.6, "asymmetry": 0.0, "Vzz_axis": "along c", "isotope": "191Ir", "quadrupole_coupling_size_MHz": 446, "highest_NQR_line_MHz": 223}}}, "ground_state": {"method": "r²SCAN", "program": "our DFT code", "energy_above_hull_meV_per_atom": 32, "magnetic_order": "none"}, "notes_on_the_results": {"notes": ["By Löwdin's projections in our DFT code, Ir's d orbitals hold 7.93 electrons, and dxy + dx²−y² − (dxz + dyz)/2 − dz² is +0.03, with z along the axis of Vzz. These counts move charge from anions to cations, so they compare only between sites with like neighbours, and to about 0.03 electron. A positive imbalance makes Vzz more positive, but uneven p orbitals, which aren't counted, often outweigh it.", "The gradient at Ir is less sure than the known error says.", "The gradient at Ni is less sure than the known error says. In our repeats of gradients over 0.3 × 10²¹ V/m² that passed our other checks, our DFT code's and VASP's sizes differed by over a quarter at 17 of 48 sites of Ni, against 4% of the sites of most other elements.", "At Nb and Ni, a coarser mesh of k-points may change the gradient by up to a quarter, or by 0.04 × 10²¹ V/m² where it is small.", "Where the asymmetry is near 1, Vzz's sign and axis say little."]}, "run_times": {"this_property": ["Our DFT code, r²SCAN single point with electric field gradients (10 atoms, 2,592 k-points): 66 s on 4 vCPUs (Intel Xeon).", "Our DFT code, r²SCAN single point with electric field gradients on a coarser k-mesh as a check (10 atoms, 1,274 k-points): 74 s on 4 vCPUs (Intel Xeon).", "Our DFT code, r²SCAN single point (10 atoms, 648 k-points): 30 s on 4 vCPUs (AMD EPYC).", "Together these used 11 vCPU-minutes."]}}